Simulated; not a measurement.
{"formula": "KIn(SeO3)2", "space_group": "Pnma", "property": "band gap", "method": {"name": "HSE06, without phonons or spin–orbit coupling, but for the values that name the coupling", "program": "dft", "known_error": "In our tests on crystals other than halides to which it gave 4 to 6 eV, HSE06 missed 14 measured band gaps by 0.4 eV on average, nearly always too narrow, and 28 edges of absorption by as much, either way."}, "values": {"band_gap_eV": 4.8, "gap_type": "direct", "valence_top_at": "Γ", "conduction_bottom_at": "Γ", "least_direct_gap_eV": 4.8, "band_gap_with_spin_orbit_eV": 4.8}, "structure": {"cell": {"a": 13.27, "b": 5.579, "c": 8.393}, "sites": [["K", "4c", 0.1232, 0.25, 0.007], ["In", "4c", 0.3994, 0.25, 0.1918], ["Se", "4c", 0.2073, 0.25, 0.4856], ["Se", "4c", 0.4379, 0.25, 0.7916], ["O", "4c", 0.331, 0.25, 0.4279], ["O", "4c", 0.4863, 0.25, 0.9779], ["O", "8d", 0.0006, 0.5143, 0.2064], ["O", "8d", 0.2111, 0.0128, 0.6136]], "relaxed_in": "r²SCAN", "starting_structure": "a measured one from the Crystallography Open Database"}, "ground_state": {"method": "r²SCAN", "program": "dft", "energy_above_hull_meV_per_atom": 0, "band_gap_eV": 3.87, "magnetic_order": "none"}, "notes_on_the_results": {"notes": ["Spin–orbit coupling doesn't change the gap in r²SCAN on this structure, and so is taken not to change HSE06's."]}, "run_times": {"this_property": ["HSE06 single point with band energies (40 atoms, 18 k-points, bands at 7 k-points): 41 s on 32 vCPUs (AMD EPYC).", "r²SCAN+SOC single point with band energies (40 atoms, 16 k-points, with a search for the band edges over many further k-points): 32 s on 16 vCPUs (AMD EPYC).", "Together these used 30 vCPU-minutes.", "Of these, the runs added for a study of the band edges with spin–orbit coupling (methods run: r²SCAN+SOC) used 8.5 vCPU-minutes.", "A calculation may also rest on runs that weren't added for it."]}}